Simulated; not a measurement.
{"formula": "BaAgCuF6", "space_group": "C2", "property": "relaxed structure and formation energy", "method": {"name": "r²SCAN+U (U = 3 eV on Cu)", "program": "dft", "known_error": "On oxides, oxysalts and halides of mono- and divalent Cu in our tests, each left out of the fit of its elements' energies, it missed measured formation enthalpies by 0.02 eV per atom on average. Its competing phases and elements may have used one too. Put on one zero, their energies agreed within 0.13 meV per atom in nine of ten, but about one magnetic run in fifty ended in another state."}, "notes": ["A learned potential took the relaxation's first steps, and DFT finished it. No distortion of lower symmetry was looked for, except any that an order of spins or orbitals brings, so the crystal may be unstable against one.", "The hull is built from a list of measured and predicted phases of these elements, in the same method. Most of those were relaxed by a learned potential and then loosely by DFT, which in a few left the potential's cell as it was.", "The energies of the metals with a U, and of O₂, F₂ and Cl₂, each have a shift that is fitted to measured formation enthalpies.", "A label such as F1 counts that element's sites, in the structure's order.", "The formation energy is relative to fcc Ag, bcc Ba, Cu's fitted energy and F₂'s fitted energy.", "Our list of phases has no other structure of this formula, so none was compared.", "r²SCAN+U can choose the wrong magnetic order, or give one to a crystal that really has none.", "Where Cu is beyond divalent, the gap and the moments can be false: r²SCAN with a U gave both to LaCuO₃, whose films are paramagnetic metals (Wang et al., arXiv:2504.07369, 2025).", "With a U, an order of the d orbitals can distort a crystal far more than it really does."], "caution": "Some of these results are doubtful; see the notes after them.", "structure": {"cell": {"a": 5.683, "b": 9.04, "c": 5.676, "beta": 92.82}, "sites": [["Ag", "2a", 0, 0, 0], ["Ba", "2b", 0, 0.3222, 0.5], ["Cu", "2a", 0, 0.6372, 0], ["F", "4c", 0.1692, 0.781, 0.1772], ["F", "4c", 0.1861, 0.4894, 0.1735], ["F", "4c", 0.2222, 0.0963, 0.2883]], "relaxed_in": "r²SCAN+U (U = 3 eV on Cu)", "before_relaxation": {"source": "a calculated one from the Alexandria database", "space_group": "P312", "cell": {"a": 5.825, "c": 5.295}, "sites": [["Ag", "1a", 0, 0, 0], ["Ba", "1d", "1/3", "2/3", 0.5], ["Cu", "1e", "2/3", "1/3", 0], ["F", "6l", 0.3795, 0.0578, 0.7918]]}}, "values": {"formation_energy_eV_per_atom": -2.418, "energy_above_hull_meV_per_atom": 76, "band_gap_eV": 1.05, "gap_is_direct": false, "least_direct_gap_eV": 1.08, "density_g_per_cm3": 4.82, "volume_Å3_per_atom": 16.18, "magnetic_order": "ferromagnetic", "kind_of_order_is_decided_in_this_method": false, "net_moment_μB_per_formula_unit": 2.0, "dimensions_of_bonding": 3, "is_polar": true, "nearest_neighbours_Å": {"Cu–F": 1.88, "Ag–F": 2.08, "Ba–F": 2.59}, "neighbours": {"Ag": "6 F (2 at 2.08, 2 at 2.20 and 2 at 2.40 Å)", "Ba": "8 F (6 at 2.59 to 2.71 and 2 at 3.14 Å)", "Cu": "6 F (2 at 1.88, 2 at 1.94 and 2 at 2.36 Å) [CuF₆ octahedron, uneven bonds, angles 83 to 98°]", "F1": "1 Cu at 1.88 Å, 1 Ag at 2.40 Å and 1 Ba at 2.59 Å", "F2": "1 Cu at 1.94 Å, 1 Ag at 2.08 Å (Cu–F–Ag 101°) and 1 Ba at 2.65 Å", "F3": "1 Ag at 2.20 Å, 1 Cu at 2.36 Å (Ag–F–Cu 86°) and 2 Ba at 2.71 and 3.14 Å"}, "shortest_distances_of_other_pairs_Å": {"Ag–Cu": 3.1}, "lowest_mixture_of_other_formulas": [{"formula": "BaCuF4", "space_group": "Cmc2_1", "share_of_atoms": 0.667, "formation_energy_eV_per_atom": -3.07, "structure_is_from": "the Materials Project"}, {"formula": "AgF2", "space_group": "Pbca", "share_of_atoms": 0.333, "formation_energy_eV_per_atom": -1.342, "structure_is_from": "the Materials Project"}], "energy_above_that_mixture_meV_per_atom": 76}, "notes_on_the_results": {"notes": ["Another state ties with parallel spins, which are shown by convention.", "The crystal's relaxation moved far from the starting structure.", "The crystal's relaxation began in space group P312 with 9 atoms in the primitive cell, and didn't keep that symmetry.", "The magnetic order is undecided, since the lowest states are too close to rank with confidence.", "The gap depends on the order: in r²SCAN+U and on the same k-points, another state, with opposed spins and no net moment, has a gap that is 0.07 eV wider.", "Occupations of the d shells' natural orbitals, out of 1 for each spin, with U = 3 eV on Cu: Cu, majority 1.00 × 2, 0.99 × 3 and minority 1.00 × 2, 0.99 × 2, 0.22.", "The electrons with a U may settle in several states, and this is the lowest that a search found in this cell. The orbitals with a U have less symmetry than the starting structure, and the atoms were free to follow.", "The band gap is indirect, from a point near k = (0.56, 0, 0.2) to a point near k = (0.43, 0, −0.36). Both edges of the gap belong to the minority spin. The least direct gap within one spin lies at a point near k = (0.4, 0.03, −0.42). Here k is in the reciprocal axes of the conventional cell.", "The crystal has moments on Ag, which has no U, and in our tests on such compounds the gap in r²SCAN+U was typically a third of HSE06's."]}, "run_times": {"relaxation_and_ground_state": ["The learned potential PET-MAD, first guess at the structure, which DFT may not use (9 atoms): 17 s on 4 vCPUs (AMD EPYC).", "r²SCAN+U single point (9 atoms, 80 k-points, spin-polarised): 22 s on 4 vCPUs (AMD EPYC).", "r²SCAN+U search for the lowest filling of the orbitals, 3 runs (9 atoms, 3×3×3 k-mesh, spin-polarised, light settings): 16 s to 2.7 min each on 4 vCPUs (AMD EPYC), summing to 3.7 min.", "r²SCAN+U single point, 23 runs: from 12 s (9 atoms, 32 k-points, spin-polarised, light settings) to 53 s (9 atoms, 288 k-points, spin-polarised, light settings) on 4 vCPUs (AMD EPYC), summing to 9.6 min.", "r²SCAN+U single point, 10 runs (spin-polarised): from 12 s (18 atoms, 32 k-points, light settings) to 50 s (18 atoms, 126 k-points, light settings) on 16 vCPUs (AMD EPYC), summing to 4.4 min.", "r²SCAN+U relaxation, 3 runs (9 atoms, spin-polarised): from 14 s (128 k-points, 2 steps) to 42 s (150 k-points, 13 steps) on 16 vCPUs (AMD EPYC), summing to 89 s.", "r²SCAN+U single point with band energies, 3 runs (9 atoms, 256 k-points, spin-polarised): from 23 s (bands at 17 k-points) to 42 s (bands at 116 k-points) on 16 vCPUs (AMD EPYC), summing to 93 s.", "Together these used 2.9 vCPU-hours."]}}